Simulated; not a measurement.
{"formula": "NiInHfS3", "space_group": "P-1", "property": "Bader charges", "method": {"name": "r²SCAN, with Bader's analysis of the density", "program": "our DFT code", "known_error": "In our tests on over 100 crystals, our DFT code's and VASP's mean charges of an element differed by 0.01 e in the median, and by about 0.3 e at most, in perchlorates, where our DFT code's match a calculation with all the electrons."}, "notes": ["Sites are numbered by element in the order of the structure's list, and are given only where an element's atoms differ by 0.05 e or more.", "A Bader charge is not an oxidation state: in a salt it's usually smaller, and in an alloy it also counts how the atoms share the space.", "Our own script averages the atoms' charges, and gives any maximum of the density on a bond between two like atoms of a non-metal or metalloid to those atoms.", "Electrons between the atoms, as in an electride, count as an atom's unless the density has a maximum there.", "The values leave out spin–orbit coupling.", "The remaining notes are on the crystal's structure and ground state.", "r²SCAN can give a metal moments that are too large, or that the real one lacks, and can choose the wrong order."], "caution": "The crystal's structure or ground state is in some doubt; see the notes after the results.", "structure": {"cell": {"a": 7.225, "b": 7.25, "c": 9.769, "alpha": 90.01, "beta": 90.41, "gamma": 104.73}, "sites": [["Ni", "2i", 0.0871, 0.0089, 0.2521], ["Ni", "2i", 0.0865, 0.5322, 0.2504], ["In", "2i", 0.4595, 0.1061, 0.7782], ["In", "2i", 0.493, 0.3727, 0.2746], ["Hf", "2i", 0.0003, 0.7521, 0.4932], ["Hf", "2i", 0.0011, 0.2525, 0.9944], ["S", "2i", 0.095, 0.7756, 0.7504], ["S", "2i", 0.1227, 0.2818, 0.7511], ["S", "2i", 0.2477, 0.5623, 0.4513], ["S", "2i", 0.2483, 0.5648, 0.0516], ["S", "2i", 0.2491, 0.0606, 0.0505], ["S", "2i", 0.2501, 0.0634, 0.453]], "relaxed_in": "r²SCAN", "starting_structure": "a calculated one from the Alexandria database"}, "values": {"mean_charges_e": {"Ni": 0.44, "In": 0.76, "Hf": 2.15, "S": -1.12}, "charges_of_unlike_sites_e": {"S1": -1.07, "S2": -1.1, "S3": -1.14, "S4": -1.12, "S5": -1.16, "S6": -1.12}, "mean_basin_volumes_Å3": {"Ni": 12.1, "In": 25.8, "Hf": 12.2, "S": 24.6}}, "ground_state": {"method": "r²SCAN", "program": "our DFT code", "energy_above_hull_meV_per_atom": 105, "magnetic_order": "ferromagnetic", "kind_of_order_is_decided_in_this_method": false}, "notes_on_the_results": {"notes": ["The remaining notes are on the crystal's structure and ground state.", "The crystal's relaxation began in space group Cmcm with 12 atoms in the primitive cell, and didn't keep that symmetry.", "The magnetic order is undecided, since the lowest states are too close to rank with confidence.", "The ground state's bands, in r²SCAN, touch or overlap only slightly, and that functional can close a real gap."]}, "run_times": {"this_property": ["Our DFT code, r²SCAN single point with Bader charges (48 atoms, 192 k-points, spin-polarised): 28 min on 32 vCPUs (Intel Xeon)."]}}